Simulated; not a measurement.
{"formula": "Pd4Pt", "space_group": "I4/m", "property": "band gap", "method": {"name": "HSE06, without phonons or spin–orbit coupling", "program": "dft", "known_error": "In our tests HSE06 closed several narrow gaps, of up to 0.3 eV, and an optical one of 0.75 eV. A zero can also be false where the real crystal has a lower symmetry."}, "notes": ["The remaining notes are on the crystal's structure and ground state.", "The magnetic orders were compared without spin–orbit coupling, which is strong on Pt, and can change which is lowest.", "r²SCAN can give a metal moments that are too large, or that the real one lacks, and can choose the wrong order."], "caution": "The crystal's structure or ground state is in some doubt; see the notes after the results.", "values": {"band_gap_eV": 0.0}, "structure": {"cell": {"a": 6.19, "c": 3.92}, "sites": [["Pd", "8h", 0.2009, 0.3997, 0], ["Pt", "2a", 0, 0, 0]], "relaxed_in": "r²SCAN", "starting_structure": "a calculated one from the Alexandria database"}, "ground_state": {"method": "r²SCAN", "program": "dft", "energy_above_hull_meV_per_atom": 4, "band_gap_eV": 0.0, "band_gap_with_spin_orbit_eV": 0.0, "magnetic_order": "ferromagnetic"}, "notes_on_the_results": {"notes": ["Neither spin has a gap at the Fermi level in HSE06.", "The remaining notes are on the crystal's structure and ground state.", "Learned potentials relaxed some other structures of this formula and put them higher, and DFT didn't calculate them, so one may still be lower.", "Spin–orbit coupling takes the ground state's density of states at the Fermi level from 1.29 to 1.59 per eV per atom. So large a change may come from a sharp peak, and is then unreliable."]}, "run_times": {"this_property": ["HSE06 single point with band energies (5 atoms, 7×7×7 k-mesh, bands at 11 k-points, spin-polarised): 39 s on 16 vCPUs (AMD EPYC).", "HSE06 single point (5 atoms, 7×7×7 k-mesh, spin-polarised): 26 s on 16 vCPUs (AMD EPYC).", "Together these used 17 vCPU-minutes."]}}